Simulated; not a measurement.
{"formula": "Ba2YCu4O8", "space_group": "Cmmm", "property": "the elastic constants, and the bulk, shear and Young's moduli", "method": {"name": "small strains, starting from the crystal as relaxed in PBE+D3", "program": "our DFT code", "run_in": "PBE+D3", "as_run": ["Our DFT code strained the relaxed crystal, in PBE+D3."], "by_quantity": ["bulk modulus: PBE+D3, Hill's mean"], "in_general": "The cell is strained slightly along each independent direction, its atoms are relaxed, and the elastic constants are read from the stresses, in the ground state's own method and magnetic order. The moduli are Hill's means for a dense polycrystal at 0 K. They say how a perfect crystal gives at first, and nothing of when it yields or breaks. Our DFT code, VASP or ABINIT gives the forces and stresses, and our own scripts fit the constants to them. Outside our DFT code they also relax the atoms, and they correct VASP's stress for its cutoff."}, "notes": ["Our DFT code strained the relaxed crystal, in PBE+D3."], "caution": "Some of these results are doubtful; see the notes after them.", "values": {"bulk_modulus_in_GPa": 113, "shear_modulus_in_GPa": 43, "Young's_modulus_in_GPa": 114}, "structure": {"cell": {"a": 3.877, "b": 27.095, "c": 3.842}, "sites": [["Ba", "4i", 0, 0.1356, 0], ["Y", "2a", 0, 0, 0], ["Cu", "4j", 0, 0.2874, 0.5], ["Cu", "4j", 0, 0.4385, 0.5], ["O", "4i", 0, 0.4476, 0], ["O", "4j", 0, 0.0524, 0.5], ["O", "4j", 0, 0.2178, 0.5], ["O", "4j", 0, 0.3553, 0.5]], "relaxed_in": "PBE+D3", "starting_structure": "a measured one from the Crystallography Open Database"}, "notes_on_the_results": {"notes": ["Elastic constants in GPa (atoms relaxed under strains of about 2%, x along a and y in the plane of a and b): C₁₁ = 258, C₁₂ = 77.7, C₁₃ = 108, C₂₂ = 148, C₂₃ = 54.6, C₃₃ = 184, C₄₄ = 13.1, C₅₅ = 73.2, C₆₆ = 52.9.", "A polycrystal, by Hill's mean: bulk modulus 113 GPa, shear modulus 42.8 GPa, Young's modulus 114 GPa, Poisson's ratio 0.33. The crystal is so anisotropic that the mean is only a rough guide, since Reuss's and Voigt's bounds put the shear modulus between 34.5 and 51.2 GPa.", "A strain moves atoms by up to 0.12 Å, so a constant may depend on the strain's size."]}, "run_times": {"this_calculation": ["Our DFT code, PBE+D3 relaxation in a fixed cell for the elastic constants, 15 runs (15 atoms, 15×15×15 k-mesh): from 3.6 min (6 steps) to 14 min (8 steps) on 16 vCPUs, summing to 2.1 h.", "Our DFT code, PBE+D3 single point for the elastic constants (15 atoms, 15×15×15 k-mesh): 27 s on 16 vCPUs (AMD EPYC).", "Together these used 34 vCPU-hours."]}}